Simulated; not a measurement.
{"formula": "BeTe", "space_group": "F-43m", "property": "a first look at the mean thermal expansion and, from orthorhombic up, each axis's", "method": {"name": "quasi-harmonic phonons in a learned potential, starting from the crystal as relaxed in r²SCAN", "program": "the learned potential PET-OMAD", "settings": {"potential": "PET-OMAD"}, "run_in": "PET-OMAD", "by_quantity": ["bulk modulus: PET-OMAD, Reuss's bound at 300 K, on a structure that the potential relaxed and DFT didn't", "Grüneisen parameter, linear thermal expansion: PET-OMAD, quasi-harmonic to first order, on a structure that the potential relaxed and DFT didn't, at 300 K", "heat capacity: PET-OMAD, quasi-harmonic to first order, at constant pressure, on a structure that the potential relaxed and DFT didn't, at 300 K", "mean linear thermal expansion: PET-OMAD, quasi-harmonic to first order, on a structure that the potential relaxed and DFT didn't"], "in_general": "The potential, not DFT, relaxes the crystal, whose phonons are calculated with it pulled and pushed. Grüneisen's relation gives the expansion, at the volume of 0 K. A potential's phonons can change erratically with strain. Which axis expands most is often wrong. The potential gives the forces and stresses. Our own scripts relax the crystal and take its compliance and force constants by finite differences, phonopy interpolates those, and the scripts sum over the modes.", "caveats": ["This first-order formula was chosen here over the full quasi-harmonic one because it matched measured expansions better, and this crystal may have been among those compared."]}, "structure": {"cell": {"a": 5.658}, "sites": [["Be", "4a", 0, 0, 0], ["Te", "4c", 0.25, 0.25, 0.25]], "relaxed_in": "r²SCAN", "starting_structure": "a calculated one from the Materials Project"}, "values": {"mean_linear_thermal_expansion_at_300_K_by_a_learned_potential_in_10⁻⁶/K": 7.0, "mean_linear_thermal_expansion_from_300_to_1000_K_by_a_learned_potential_in_10⁻⁶/K": 8.7, "mean_Grüneisen_parameter_at_300_K_by_a_learned_potential": 0.78, "thermal_pressure_coefficient_at_300_K_by_a_learned_potential_in_MPa/K": 1.2, "Reuss_bulk_modulus_at_300_K_by_a_learned_potential_in_GPa": "56.4 (and 58.6 at 0 K without vibrations)", "heat_capacity_at_constant_pressure_at_300_K_by_a_learned_potential_in_J/(K·mol_of_atoms)": 20.7, "thermal_expansion_along_a_at_300_K_by_a_learned_potential_in_10⁻⁶/K": 7.0, "thermal_expansion_along_b_at_300_K_by_a_learned_potential_in_10⁻⁶/K": 7.0, "thermal_expansion_along_c_at_300_K_by_a_learned_potential_in_10⁻⁶/K": 7.0}, "notes_on_the_results": {"notes": ["Thermal expansion, quasi-harmonic to first order, in the learned potential PET-OMAD, which learned PBEsol. The potential itself relaxed the crystal, to 22.13 Å³ per atom, and every value here is for that structure, which DFT didn't relax. The phonons are on a dense mesh, with the crystal pulled and pushed a little. It leaves out electrons, spins, defects, melting and other changes of phase, and any anharmonicity beyond the modes' shift with strain.", "At 300 K the mean linear coefficient is 7.0 × 10⁻⁶/K. The mean coefficient is 2.0 at 100 K, 5.1 at 200 K, 8.0 at 400 K, 8.5 at 500 K, 9.0 at 700 K, 9.2 at 1000 K and 9.3 at 1300 K, and averages 8.7 from 300 to 1000 K. The modes and the stiffness are kept as at 0 K, so a real crystal's coefficient usually rises further when hot.", "At 300 K the coefficient is the mean Grüneisen parameter, 0.78, times the heat capacity, 1.53 J/(K cm³), over three times the bulk modulus, 57.0 GPa by Reuss's bound, all at the volume that zero-point motion gives at 0 K. The first two multiply to the thermal pressure coefficient, by which the pressure rises at fixed volume: 1.20 MPa/K.", "The lower half of the modes, at 102 cm⁻¹ on average and with 96% of their kinetic energy on Te, have a Grüneisen parameter of 0.38, and add 2.0 × 10⁻⁶/K to the mean coefficient. For the upper half (465 cm⁻¹, 96% on Be) those are 1.38 and 5.0.", "Zero-point motion changes the static crystal's volume by +0.79%, and warming to 300 K by a further +0.32%. That takes the bulk modulus from the static crystal's 58.6 GPa to 56.4. The heat capacity at 300 K is 20.6 J/(K·mol of atoms) at constant volume, and 20.7 at constant pressure."]}, "run_times": {"this_calculation": ["The learned potential PET-OMAD, relaxation (2 atoms): 17 s on 4 vCPUs (AMD EPYC).", "The learned potential PET-OMAD, relaxation, and quasi-harmonic phonons in supercells (2-atom unit cell): 39 s on 4 vCPUs (AMD EPYC).", "Together these used 3.7 vCPU-minutes."]}}